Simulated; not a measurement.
{"series": "Selective deposition: acetone on each surface", "what_changes": "the surface", "about": "These values are gathered from the members' own records, and the series may have further members that aren't given here. A pair of members is compared in the methods that have both. The methods disagree on it if two put it in opposite orders, each by more than any stated margin, and it's otherwise too close to tell if one is within that margin. Signs are counted likewise. A percentage is null where the mean size is within the margin. Agreement between methods doesn't show that they're right.", "quantities": [{"quantity": "the whole molecule's adsorption energy, in eV", "methods_and_checks": ["Plane-wave PAW DFT on slabs in the DFT code. Learned potentials proposed the structures, r²SCAN+rVV10 converged them, and any other method is a single point on those. Energies have no zero-point terms. The fastest of the searched reactions is taken for each member, by transition-state theory at 250 °C and 10 Pa, so its sort can change along the series. No rate can exceed the gas's collisions with a site. A star marks what is bound to the surface, and an amorphous face is one small patch, whose sites may not be typical. A product can fall back until its by-product leaves, or until a further step uses it up, which is assumed to take a second. An H atom that splits off an arriving molecule on a metal is assumed not to return. This method's transition states missed our check against measurements: r²SCAN+rVV10 put 18 of 19, mostly of small molecules on silicon and metals, lower against the gas than experiments do, and was off by 0.38 eV on average (76% of their mean size, or 3.7 decades in a rate at 250 °C), and rev-vdW-DF2 by 0.30 eV (59%). A second check judged r²SCAN+rVV10's mean errors by pass marks that we fixed beforehand. Its measurements are mostly of small molecules, and its desorptions mostly of weakly bound ones, near 200 K. The 55 free-energy barriers to desorption from metals were 22% off, mostly too high, which passes, but is no better than guessing one value for all (rev-vdW-DF2 was 30% off, mostly too low, and misses). Without Au and Ag r²SCAN+rVV10's error is 32%, which would miss. The 31 on bare oxides and graphite were 18% off, which passes (rev-vdW-DF2 was 29% off, and misses). The 20 prefactors of desorption were 1.5 decades off, mostly too high, which only just passes, but is no better than guessing one value for all. The 16 free-energy barriers to a first reaction on metals were 26% off, mostly too low, which misses (rev-vdW-DF2 was 26% off, mostly too low, and misses). The 14 free-energy barriers to a layer's decomposition on metals were 51% off, mostly too high, which misses, and is no better than guessing one value for all (rev-vdW-DF2 was 50% off, and misses). The worst was four times too high, in a perfect layer that left its fragments no free site, and 3 more layers gave no value. The 10 chances that a precursor reacts at a collision were 4.2 decades off, too high in 8, which misses, and is no better than guessing one value for all (rev-vdW-DF2 was 4.0 decades off, too high in 8, and misses). About half of those references are our estimates from the dose that saturates a face, whereas the calculation is for its best site. The 12 chances that H₂ or CH₄ reacts at a collision with a metal were 1.6 decades off, too high in 12, which passes (rev-vdW-DF2 was 1.0 decades off, too high in 10, and passes). The 43 full layers' densities were 27% off, which misses. On metals the outcome was right for 42 of 43 molecules that react on heating, and 18 of 27 that leave whole, which misses. Another 5 of its slowest cases hadn't ended. No rate was checked for a precursor of Mo, Ru or Hf, on a native oxide, or for any precursor on a layer. These are calculated steps on ideal slabs, and no forecast of whether or where a film grows, even where the methods agree. A rule that we built on such steps called 22 of 50 published cases of selective deposition rightly (44%), where always saying “no selectivity” gets 25."], "members": [{"member": "amorphous Al₂O₃ with 7.2 OH per nm²", "note": "One of the face's protons moved to, or well towards, another atom under the bound molecule. The binding includes that, and no barrier to it was searched for.", "r²SCAN+rVV10": -1.18, "rev-vdW-DF2": -1.03, "optB88-vdW": -1.15, "HSE06-D3(BJ)": -1.11, "ωB97M-V": -1.15}, {"member": "amorphous HfO₂ with 6.7 OH per nm²", "r²SCAN+rVV10": -1.06, "rev-vdW-DF2": -0.89, "optB88-vdW": -1.08, "HSE06-D3(BJ)": -1.08, "ωB97M-V": -1.11}, {"member": "amorphous SiO₂ with 4.1 OH per nm²", "r²SCAN+rVV10": -1.16, "rev-vdW-DF2": -1.14, "optB88-vdW": -1.3, "HSE06-D3(BJ)": -1.2, "ωB97M-V": -1.14}, {"member": "bare Cu(111)", "r²SCAN+rVV10": -0.62, "rev-vdW-DF2": -0.42, "optB88-vdW": -0.5}, {"member": "bare Mo(110)", "note": "The bound molecule has a bond far longer than in the gas (C–O, by 21%), so it's only loosely called whole.", "r²SCAN+rVV10": -2.15, "rev-vdW-DF2": -1.91, "optB88-vdW": -1.93}, {"member": "bare Ru(0001)", "r²SCAN+rVV10": -1.29, "rev-vdW-DF2": -1.06, "optB88-vdW": -1.05}, {"member": "bare TiN(100)", "r²SCAN+rVV10": -1.33, "rev-vdW-DF2": -0.96, "optB88-vdW": -1.15}, {"member": "bare W(110)", "note": "The bound molecule has a bond far longer than in the gas (C–O, by 24%), so it's only loosely called whole.", "r²SCAN+rVV10": -2.24, "rev-vdW-DF2": -1.94, "optB88-vdW": -1.93}, {"member": "methylated amorphous SiO₂ (a model of SiOCH), with 2.8 Si–CH₃ and 1.4 OH per nm²", "r²SCAN+rVV10": -0.83, "rev-vdW-DF2": -0.79, "optB88-vdW": -0.98, "HSE06-D3(BJ)": -0.86, "ωB97M-V": -0.84}], "agreement": {"margin": 0.03, "all methods": {"on_each_member's_sign": {"agree": 9, "disagree": 0}, "on_each_pair's_order": {"agree": 26, "disagree": 5, "too_close_to_tell": 5}}, "rev-vdW-DF2 against r²SCAN+rVV10": {"on_each_member's_sign": {"agree": 9, "disagree": 0}, "on_each_pair's_order": {"agree": 29, "disagree": 4, "too_close_to_tell": 3}, "mean_difference": 0.191, "mean_absolute_difference_as_percent_of_the_mean_size": 14.5, "mean_absolute_difference_in_changes_between_members_as_percent_of_their_mean_size": 21.8}, "optB88-vdW against r²SCAN+rVV10": {"on_each_member's_sign": {"agree": 9, "disagree": 0}, "on_each_pair's_order": {"agree": 29, "disagree": 3, "too_close_to_tell": 4}, "mean_difference": 0.0878, "mean_absolute_difference_as_percent_of_the_mean_size": 11.9, "mean_absolute_difference_in_changes_between_members_as_percent_of_their_mean_size": 32.5}, "HSE06-D3(BJ) against r²SCAN+rVV10": {"on_each_member's_sign": {"agree": 4, "disagree": 0}, "on_each_pair's_order": {"agree": 4, "disagree": 0, "too_close_to_tell": 2}, "mean_difference": -0.005, "mean_absolute_difference_as_percent_of_the_mean_size": 3.8, "mean_absolute_difference_in_changes_between_members_as_percent_of_their_mean_size": 29.6}, "ωB97M-V against r²SCAN+rVV10": {"on_each_member's_sign": {"agree": 4, "disagree": 0}, "on_each_pair's_order": {"agree": 4, "disagree": 0, "too_close_to_tell": 2}, "mean_difference": -0.0025, "mean_absolute_difference_as_percent_of_the_mean_size": 2.6, "mean_absolute_difference_in_changes_between_members_as_percent_of_their_mean_size": 23.5}}}, {"quantity": "the energy of the fastest reaction's top, from the reactants, in eV", "methods_and_checks": ["Plane-wave PAW DFT on slabs in the DFT code. Learned potentials proposed the structures, r²SCAN+rVV10 converged them, and any other method is a single point on those. Energies have no zero-point terms. The fastest of the searched reactions is taken for each member, by transition-state theory at 250 °C and 10 Pa, so its sort can change along the series. No rate can exceed the gas's collisions with a site. A star marks what is bound to the surface, and an amorphous face is one small patch, whose sites may not be typical. A product can fall back until its by-product leaves, or until a further step uses it up, which is assumed to take a second. An H atom that splits off an arriving molecule on a metal is assumed not to return. This method's transition states missed our check against measurements: r²SCAN+rVV10 put 18 of 19, mostly of small molecules on silicon and metals, lower against the gas than experiments do, and was off by 0.38 eV on average (76% of their mean size, or 3.7 decades in a rate at 250 °C), and rev-vdW-DF2 by 0.30 eV (59%). A second check judged r²SCAN+rVV10's mean errors by pass marks that we fixed beforehand. Its measurements are mostly of small molecules, and its desorptions mostly of weakly bound ones, near 200 K. The 55 free-energy barriers to desorption from metals were 22% off, mostly too high, which passes, but is no better than guessing one value for all (rev-vdW-DF2 was 30% off, mostly too low, and misses). Without Au and Ag r²SCAN+rVV10's error is 32%, which would miss. The 31 on bare oxides and graphite were 18% off, which passes (rev-vdW-DF2 was 29% off, and misses). The 20 prefactors of desorption were 1.5 decades off, mostly too high, which only just passes, but is no better than guessing one value for all. The 16 free-energy barriers to a first reaction on metals were 26% off, mostly too low, which misses (rev-vdW-DF2 was 26% off, mostly too low, and misses). The 14 free-energy barriers to a layer's decomposition on metals were 51% off, mostly too high, which misses, and is no better than guessing one value for all (rev-vdW-DF2 was 50% off, and misses). The worst was four times too high, in a perfect layer that left its fragments no free site, and 3 more layers gave no value. The 10 chances that a precursor reacts at a collision were 4.2 decades off, too high in 8, which misses, and is no better than guessing one value for all (rev-vdW-DF2 was 4.0 decades off, too high in 8, and misses). About half of those references are our estimates from the dose that saturates a face, whereas the calculation is for its best site. The 12 chances that H₂ or CH₄ reacts at a collision with a metal were 1.6 decades off, too high in 12, which passes (rev-vdW-DF2 was 1.0 decades off, too high in 10, and passes). The 43 full layers' densities were 27% off, which misses. On metals the outcome was right for 42 of 43 molecules that react on heating, and 18 of 27 that leave whole, which misses. Another 5 of its slowest cases hadn't ended. No rate was checked for a precursor of Mo, Ru or Hf, on a native oxide, or for any precursor on a layer. These are calculated steps on ideal slabs, and no forecast of whether or where a film grows, even where the methods agree. A rule that we built on such steps called 22 of 50 published cases of selective deposition rightly (44%), where always saying “no selectivity” gets 25."], "members": [{"member": "amorphous Al₂O₃ with 7.2 OH per nm²", "note": "acetone → acetone*, bound by its C and its O, with one of the face's OH pulled off it and onto the C in the product's settled form. Another reaction is quicker, but mostly turns back (acetone → C₃H₅O* + H*, as an enolate). One of the face's protons moved to, or well towards, another atom under the bound molecule. The binding includes that, and no barrier to it was searched for.", "r²SCAN+rVV10": -0.09, "rev-vdW-DF2": 0.07, "optB88-vdW": -0.02, "HSE06-D3(BJ)": 0.05, "ωB97M-V": 0.04}, {"member": "amorphous HfO₂ with 6.7 OH per nm²", "note": "acetone → acetone*, bound by its C and its O. Another path is quicker, but mostly turns back (acetone → acetone*, bound by its C and its O).", "r²SCAN+rVV10": -0.35, "rev-vdW-DF2": -0.15, "optB88-vdW": -0.26, "HSE06-D3(BJ)": -0.21, "ωB97M-V": -0.17}, {"member": "amorphous SiO₂ with 4.1 OH per nm²", "note": "O–H* + acetone → O–(acetone·H)*.", "r²SCAN+rVV10": 0.2, "rev-vdW-DF2": 0.25, "optB88-vdW": 0.2, "HSE06-D3(BJ)": 0.4, "ωB97M-V": 0.48}, {"member": "bare Cu(111)", "note": "acetone → C₃H₅O* + H*, by C–H scission.", "r²SCAN+rVV10": 0.29, "rev-vdW-DF2": 0.59, "optB88-vdW": 0.57}, {"member": "bare Mo(110)", "note": "acetone → C₃H₅O* + H*, by C–H scission. The bound molecule has a bond far longer than in the gas (C–O, by 21%), so it's only loosely called whole.", "r²SCAN+rVV10": -1.74, "rev-vdW-DF2": -1.49, "optB88-vdW": -1.42}, {"member": "bare Ru(0001)", "note": "acetone → C₃H₅O* + H*, by C–H scission.", "r²SCAN+rVV10": -0.98, "rev-vdW-DF2": -0.66, "optB88-vdW": -0.54}, {"member": "bare TiN(100)", "note": "acetone → C₃H₅O* + H*, by C–H scission, on the face's metal atoms. Another reaction is quicker, but mostly turns back (acetone → C₃H₆O*, with new covalent bonds).", "r²SCAN+rVV10": -0.17, "rev-vdW-DF2": 0.04, "optB88-vdW": -0.13}, {"member": "bare W(110)", "note": "acetone → C₃H₅O* + H*, by C–H scission. The bound molecule has a bond far longer than in the gas (C–O, by 24%), so it's only loosely called whole.", "r²SCAN+rVV10": -1.8, "rev-vdW-DF2": -1.47, "optB88-vdW": -1.35}, {"member": "methylated amorphous SiO₂ (a model of SiOCH), with 2.8 Si–CH₃ and 1.4 OH per nm²", "note": "O–H* + acetone → O–(acetone·H)*.", "r²SCAN+rVV10": 0.99, "rev-vdW-DF2": 0.96, "optB88-vdW": 0.83, "HSE06-D3(BJ)": 1.08, "ωB97M-V": 1.12}], "agreement": {"margin": 0.03, "all methods": {"on_each_member's_sign": {"agree": 7, "disagree": 2}, "on_each_pair's_order": {"agree": 34, "disagree": 1, "too_close_to_tell": 1}}, "rev-vdW-DF2 against r²SCAN+rVV10": {"on_each_member's_sign": {"agree": 7, "disagree": 2}, "on_each_pair's_order": {"agree": 34, "disagree": 0, "too_close_to_tell": 2}, "mean_difference": 0.199, "mean_absolute_difference_as_percent_of_the_mean_size": 28.0, "mean_absolute_difference_in_changes_between_members_as_percent_of_their_mean_size": 13.0}, "optB88-vdW against r²SCAN+rVV10": {"on_each_member's_sign": {"agree": 8, "disagree": 0, "too_close_to_tell": 1}, "on_each_pair's_order": {"agree": 35, "disagree": 1}, "mean_difference": 0.17, "mean_absolute_difference_as_percent_of_the_mean_size": 28.0, "mean_absolute_difference_in_changes_between_members_as_percent_of_their_mean_size": 22.8}, "HSE06-D3(BJ) against r²SCAN+rVV10": {"on_each_member's_sign": {"agree": 3, "disagree": 1}, "on_each_pair's_order": {"agree": 6, "disagree": 0}, "mean_difference": 0.143, "mean_absolute_difference_as_percent_of_the_mean_size": 35.0, "mean_absolute_difference_in_changes_between_members_as_percent_of_their_mean_size": 7.7}, "ωB97M-V against r²SCAN+rVV10": {"on_each_member's_sign": {"agree": 3, "disagree": 1}, "on_each_pair's_order": {"agree": 6, "disagree": 0}, "mean_difference": 0.18, "mean_absolute_difference_as_percent_of_the_mean_size": 44.2, "mean_absolute_difference_in_changes_between_members_as_percent_of_their_mean_size": 11.6}}}, {"quantity": "the fastest reaction's barrier from the bound molecule, in eV", "methods_and_checks": ["Plane-wave PAW DFT on slabs in the DFT code. Learned potentials proposed the structures, r²SCAN+rVV10 converged them, and any other method is a single point on those. Energies have no zero-point terms. The fastest of the searched reactions is taken for each member, by transition-state theory at 250 °C and 10 Pa, so its sort can change along the series. No rate can exceed the gas's collisions with a site. A star marks what is bound to the surface, and an amorphous face is one small patch, whose sites may not be typical. A product can fall back until its by-product leaves, or until a further step uses it up, which is assumed to take a second. An H atom that splits off an arriving molecule on a metal is assumed not to return. This method's transition states missed our check against measurements: r²SCAN+rVV10 put 18 of 19, mostly of small molecules on silicon and metals, lower against the gas than experiments do, and was off by 0.38 eV on average (76% of their mean size, or 3.7 decades in a rate at 250 °C), and rev-vdW-DF2 by 0.30 eV (59%). A second check judged r²SCAN+rVV10's mean errors by pass marks that we fixed beforehand. Its measurements are mostly of small molecules, and its desorptions mostly of weakly bound ones, near 200 K. The 55 free-energy barriers to desorption from metals were 22% off, mostly too high, which passes, but is no better than guessing one value for all (rev-vdW-DF2 was 30% off, mostly too low, and misses). Without Au and Ag r²SCAN+rVV10's error is 32%, which would miss. The 31 on bare oxides and graphite were 18% off, which passes (rev-vdW-DF2 was 29% off, and misses). The 20 prefactors of desorption were 1.5 decades off, mostly too high, which only just passes, but is no better than guessing one value for all. The 16 free-energy barriers to a first reaction on metals were 26% off, mostly too low, which misses (rev-vdW-DF2 was 26% off, mostly too low, and misses). The 14 free-energy barriers to a layer's decomposition on metals were 51% off, mostly too high, which misses, and is no better than guessing one value for all (rev-vdW-DF2 was 50% off, and misses). The worst was four times too high, in a perfect layer that left its fragments no free site, and 3 more layers gave no value. The 10 chances that a precursor reacts at a collision were 4.2 decades off, too high in 8, which misses, and is no better than guessing one value for all (rev-vdW-DF2 was 4.0 decades off, too high in 8, and misses). About half of those references are our estimates from the dose that saturates a face, whereas the calculation is for its best site. The 12 chances that H₂ or CH₄ reacts at a collision with a metal were 1.6 decades off, too high in 12, which passes (rev-vdW-DF2 was 1.0 decades off, too high in 10, and passes). The 43 full layers' densities were 27% off, which misses. On metals the outcome was right for 42 of 43 molecules that react on heating, and 18 of 27 that leave whole, which misses. Another 5 of its slowest cases hadn't ended. No rate was checked for a precursor of Mo, Ru or Hf, on a native oxide, or for any precursor on a layer. These are calculated steps on ideal slabs, and no forecast of whether or where a film grows, even where the methods agree. A rule that we built on such steps called 22 of 50 published cases of selective deposition rightly (44%), where always saying “no selectivity” gets 25."], "members": [{"member": "amorphous Al₂O₃ with 7.2 OH per nm²", "note": "acetone → acetone*, bound by its C and its O, with one of the face's OH pulled off it and onto the C in the product's settled form. Another reaction is quicker, but mostly turns back (acetone → C₃H₅O* + H*, as an enolate). One of the face's protons moved to, or well towards, another atom under the bound molecule. The binding includes that, and no barrier to it was searched for.", "r²SCAN+rVV10": 1.08, "rev-vdW-DF2": 1.11, "optB88-vdW": 1.13, "HSE06-D3(BJ)": 1.15, "ωB97M-V": 1.19}, {"member": "amorphous HfO₂ with 6.7 OH per nm²", "note": "acetone → acetone*, bound by its C and its O. Another path is quicker, but mostly turns back (acetone → acetone*, bound by its C and its O).", "r²SCAN+rVV10": 0.71, "rev-vdW-DF2": 0.74, "optB88-vdW": 0.82, "HSE06-D3(BJ)": 0.88, "ωB97M-V": 0.94}, {"member": "amorphous SiO₂ with 4.1 OH per nm²", "note": "O–H* + acetone → O–(acetone·H)*.", "r²SCAN+rVV10": 1.37, "rev-vdW-DF2": 1.39, "optB88-vdW": 1.49, "HSE06-D3(BJ)": 1.61, "ωB97M-V": 1.62}, {"member": "bare Cu(111)", "note": "acetone → C₃H₅O* + H*, by C–H scission.", "r²SCAN+rVV10": 0.9, "rev-vdW-DF2": 1.0, "optB88-vdW": 1.07}, {"member": "bare Mo(110)", "note": "acetone → C₃H₅O* + H*, by C–H scission. The bound molecule has a bond far longer than in the gas (C–O, by 21%), so it's only loosely called whole.", "r²SCAN+rVV10": 0.41, "rev-vdW-DF2": 0.42, "optB88-vdW": 0.52}, {"member": "bare Ru(0001)", "note": "acetone → C₃H₅O* + H*, by C–H scission.", "r²SCAN+rVV10": 0.31, "rev-vdW-DF2": 0.4, "optB88-vdW": 0.51}, {"member": "bare TiN(100)", "note": "acetone → C₃H₅O* + H*, by C–H scission, on the face's metal atoms. Another reaction is quicker, but mostly turns back (acetone → C₃H₆O*, with new covalent bonds).", "r²SCAN+rVV10": 1.15, "rev-vdW-DF2": 1.0, "optB88-vdW": 1.02}, {"member": "bare W(110)", "note": "acetone → C₃H₅O* + H*, by C–H scission. The bound molecule has a bond far longer than in the gas (C–O, by 24%), so it's only loosely called whole.", "r²SCAN+rVV10": 0.44, "rev-vdW-DF2": 0.47, "optB88-vdW": 0.58}, {"member": "methylated amorphous SiO₂ (a model of SiOCH), with 2.8 Si–CH₃ and 1.4 OH per nm²", "note": "O–H* + acetone → O–(acetone·H)*.", "r²SCAN+rVV10": 1.82, "rev-vdW-DF2": 1.75, "optB88-vdW": 1.81, "HSE06-D3(BJ)": 1.94, "ωB97M-V": 1.96}], "agreement": {"margin": 0.03, "all methods": {"on_each_member's_sign": {"agree": 9, "disagree": 0}, "on_each_pair's_order": {"agree": 32, "disagree": 2, "too_close_to_tell": 2}}, "rev-vdW-DF2 against r²SCAN+rVV10": {"on_each_member's_sign": {"agree": 9, "disagree": 0}, "on_each_pair's_order": {"agree": 32, "disagree": 1, "too_close_to_tell": 3}, "mean_difference": 0.01, "mean_absolute_difference_as_percent_of_the_mean_size": 6.5, "mean_absolute_difference_in_changes_between_members_as_percent_of_their_mean_size": 14.3}, "optB88-vdW against r²SCAN+rVV10": {"on_each_member's_sign": {"agree": 9, "disagree": 0}, "on_each_pair's_order": {"agree": 32, "disagree": 2, "too_close_to_tell": 2}, "mean_difference": 0.0844, "mean_absolute_difference_as_percent_of_the_mean_size": 12.7, "mean_absolute_difference_in_changes_between_members_as_percent_of_their_mean_size": 19.1}, "HSE06-D3(BJ) against r²SCAN+rVV10": {"on_each_member's_sign": {"agree": 4, "disagree": 0}, "on_each_pair's_order": {"agree": 6, "disagree": 0}, "mean_difference": 0.15, "mean_absolute_difference_as_percent_of_the_mean_size": 12.0, "mean_absolute_difference_in_changes_between_members_as_percent_of_their_mean_size": 15.5}, "ωB97M-V against r²SCAN+rVV10": {"on_each_member's_sign": {"agree": 4, "disagree": 0}, "on_each_pair's_order": {"agree": 6, "disagree": 0}, "mean_difference": 0.182, "mean_absolute_difference_as_percent_of_the_mean_size": 14.7, "mean_absolute_difference_in_changes_between_members_as_percent_of_their_mean_size": 14.1}}}, {"quantity": "the fastest reaction's effective free-energy barrier G at 250 °C and 10 Pa, in eV, such that its rate for a site is (kT/h) exp(−G/kT)", "methods_and_checks": ["Plane-wave PAW DFT on slabs in the DFT code. Learned potentials proposed the structures, r²SCAN+rVV10 converged them, and any other method is a single point on those. Energies have no zero-point terms. The fastest of the searched reactions is taken for each member, by transition-state theory at 250 °C and 10 Pa, so its sort can change along the series. No rate can exceed the gas's collisions with a site. A star marks what is bound to the surface, and an amorphous face is one small patch, whose sites may not be typical. A product can fall back until its by-product leaves, or until a further step uses it up, which is assumed to take a second. An H atom that splits off an arriving molecule on a metal is assumed not to return. This method's transition states missed our check against measurements: r²SCAN+rVV10 put 18 of 19, mostly of small molecules on silicon and metals, lower against the gas than experiments do, and was off by 0.38 eV on average (76% of their mean size, or 3.7 decades in a rate at 250 °C), and rev-vdW-DF2 by 0.30 eV (59%). A second check judged r²SCAN+rVV10's mean errors by pass marks that we fixed beforehand. Its measurements are mostly of small molecules, and its desorptions mostly of weakly bound ones, near 200 K. The 55 free-energy barriers to desorption from metals were 22% off, mostly too high, which passes, but is no better than guessing one value for all (rev-vdW-DF2 was 30% off, mostly too low, and misses). Without Au and Ag r²SCAN+rVV10's error is 32%, which would miss. The 31 on bare oxides and graphite were 18% off, which passes (rev-vdW-DF2 was 29% off, and misses). The 20 prefactors of desorption were 1.5 decades off, mostly too high, which only just passes, but is no better than guessing one value for all. The 16 free-energy barriers to a first reaction on metals were 26% off, mostly too low, which misses (rev-vdW-DF2 was 26% off, mostly too low, and misses). The 14 free-energy barriers to a layer's decomposition on metals were 51% off, mostly too high, which misses, and is no better than guessing one value for all (rev-vdW-DF2 was 50% off, and misses). The worst was four times too high, in a perfect layer that left its fragments no free site, and 3 more layers gave no value. The 10 chances that a precursor reacts at a collision were 4.2 decades off, too high in 8, which misses, and is no better than guessing one value for all (rev-vdW-DF2 was 4.0 decades off, too high in 8, and misses). About half of those references are our estimates from the dose that saturates a face, whereas the calculation is for its best site. The 12 chances that H₂ or CH₄ reacts at a collision with a metal were 1.6 decades off, too high in 12, which passes (rev-vdW-DF2 was 1.0 decades off, too high in 10, and passes). The 43 full layers' densities were 27% off, which misses. On metals the outcome was right for 42 of 43 molecules that react on heating, and 18 of 27 that leave whole, which misses. Another 5 of its slowest cases hadn't ended. No rate was checked for a precursor of Mo, Ru or Hf, on a native oxide, or for any precursor on a layer. These are calculated steps on ideal slabs, and no forecast of whether or where a film grows, even where the methods agree. A rule that we built on such steps called 22 of 50 published cases of selective deposition rightly (44%), where always saying “no selectivity” gets 25."], "members": [{"member": "amorphous Al₂O₃ with 7.2 OH per nm²", "note": "acetone → acetone*, bound by its C and its O, with one of the face's OH pulled off it and onto the C in the product's settled form. Another reaction is quicker, but mostly turns back (acetone → C₃H₅O* + H*, as an enolate). No value is given, since a reaction is crossed far faster than any lasts, so that the rate would rest on what happens next. One of the face's protons moved to, or well towards, another atom under the bound molecule. The binding includes that, and no barrier to it was searched for."}, {"member": "amorphous HfO₂ with 6.7 OH per nm²", "note": "acetone → acetone*, bound by its C and its O. Another path is quicker, but mostly turns back (acetone → acetone*, bound by its C and its O). No value is given, since a reaction is crossed far faster than any lasts, so that the rate would rest on what happens next."}, {"member": "amorphous SiO₂ with 4.1 OH per nm²", "note": "O–H* + acetone → O–(acetone·H)*. No value is given, since a reaction is crossed far faster than any lasts, so that the rate would rest on what happens next."}, {"member": "bare Cu(111)", "note": "acetone → C₃H₅O* + H*, by C–H scission. In r²SCAN+rVV10 that rate is 10^-1.7 s⁻¹. By r²SCAN+rVV10 at 250 °C its H could return within a second, so its rate holds only if that H is carried off.", "r²SCAN+rVV10": 1.53, "rev-vdW-DF2": 1.83, "optB88-vdW": 1.81}, {"member": "bare Mo(110)", "note": "acetone → C₃H₅O* + H*, by C–H scission. In r²SCAN+rVV10 that rate is 10^4.5 s⁻¹. Even unreacted, the molecule stays bound for over a second. The bound molecule has a bond far longer than in the gas (C–O, by 21%), so it's only loosely called whole.", "r²SCAN+rVV10": 0.89, "rev-vdW-DF2": 0.89, "optB88-vdW": 0.89}, {"member": "bare Ru(0001)", "note": "acetone → C₃H₅O* + H*, by C–H scission. In r²SCAN+rVV10 that rate is 10^4.5 s⁻¹.", "r²SCAN+rVV10": 0.89, "rev-vdW-DF2": 0.89, "optB88-vdW": 0.91}, {"member": "bare TiN(100)", "note": "acetone → C₃H₅O* + H*, by C–H scission, on the face's metal atoms. Another reaction is quicker, but mostly turns back (acetone → C₃H₆O*, with new covalent bonds). No value is given, since a reaction is crossed far faster than any lasts, so that the rate would rest on what happens next."}, {"member": "bare W(110)", "note": "acetone → C₃H₅O* + H*, by C–H scission. In r²SCAN+rVV10 that rate is 10^4.5 s⁻¹. Even unreacted, the molecule stays bound for over a second. The bound molecule has a bond far longer than in the gas (C–O, by 24%), so it's only loosely called whole.", "r²SCAN+rVV10": 0.89, "rev-vdW-DF2": 0.89, "optB88-vdW": 0.89}, {"member": "methylated amorphous SiO₂ (a model of SiOCH), with 2.8 Si–CH₃ and 1.4 OH per nm²", "note": "O–H* + acetone → O–(acetone·H)*. In r²SCAN+rVV10 that rate is 10^-11.2 s⁻¹. By r²SCAN+rVV10 at 250 °C its product mostly falls back, so its rate rests on the assumed further step, and would be higher if that is quicker.", "r²SCAN+rVV10": 2.51, "rev-vdW-DF2": 2.62, "optB88-vdW": 2.52, "HSE06-D3(BJ)": 2.55, "ωB97M-V": 2.58}], "agreement": {"margin": 0.05, "all methods": {"on_each_member's_sign": {"agree": 5, "disagree": 0}, "on_each_pair's_order": {"agree": 7, "disagree": 0, "too_close_to_tell": 3}}, "rev-vdW-DF2 against r²SCAN+rVV10": {"on_each_member's_sign": {"agree": 5, "disagree": 0}, "on_each_pair's_order": {"agree": 7, "disagree": 0, "too_close_to_tell": 3}, "mean_difference": 0.082, "mean_absolute_difference_as_percent_of_the_mean_size": 6.1, "mean_absolute_difference_in_changes_between_members_as_percent_of_their_mean_size": 18.3}, "optB88-vdW against r²SCAN+rVV10": {"on_each_member's_sign": {"agree": 5, "disagree": 0}, "on_each_pair's_order": {"agree": 7, "disagree": 0, "too_close_to_tell": 3}, "mean_difference": 0.062, "mean_absolute_difference_as_percent_of_the_mean_size": 4.6, "mean_absolute_difference_in_changes_between_members_as_percent_of_their_mean_size": 14.9}}}]}